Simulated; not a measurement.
{"material": "amorphous SiO₂/largely crystalline HfO₂ with an oxide layer of 50% La and 50% W, at 10.9×10¹⁴ cations/cm²", "family": "thinner and thicker dipole layers between amorphous silica and largely crystalline hafnia", "design": {"dopant": "W", "codopant": "La", "share": 50, "cations": 12}, "added_cations_1e14_per_cm2": {"La": 5.44, "W": 5.44}, "method": "Learned potentials made this structure. NEP89 quenched the two films, and PET-MAD relaxed them, and then, with every mass set to 25 u, melted the middle of the stack at 5000 K, held it at 3200 K for 4.5 ps, cooled it to 1400 K in 9 ps and then to 100 K, and relaxed it. r²SCAN at 500 eV (PAW, Γ point, dipole correction) then relaxed it for up to 12 steps, towards 0.12 eV/Å. Atoms tagged 0 stayed where the potentials put them, and those tagged 2 moved as one body. The undoped stacks' and crystalline oxides' values were calculated beforehand in the DFT code, with the same PAW files. A threshold shift is the vacuum step of a blank, which is the same stack with a layer of HfO₂, less this stack's. The blank's layer has as many cations as this one. What HSE06 adds to the blank is taken from a blank with eight. No cell was tested for whether bonds still join the silica to the hafnia.", "check_against_measurements": "At this dose the method failed its check. With La, Al and Y, mean shifts from the blank were 0.37 V off, where predicting no shift gives 0.29, though the three came out in the measured order. From the stack with no layer, which wasn't the check's zero, they were 0.20 V off. The measured values were interpolated or scaled from other doses, and the other elements and quantities are unchecked at this one. Measured with La alone, in other stacks: −55 mV for each 10¹⁴/cm² (Suarez-Segovia et al., IEEE Electron Device Letters), and −0.35 V from a cap of unknown dose (Sato et al., VLSI Symposium 2008). No measured shift was compared for W.", "limits": "There is no silicon channel, gate metal or fixed charge, and the layer was put at the interface by hand. The potentials have no explicit long-range electrostatics. PET-MAD's energies favour large dipoles more than r²SCAN's do, so it probably exaggerates differences between layers. The slab's free faces can set its gap. The melt's height is fixed by an assumed volume for each oxide, which the added thickness mostly repeats.", "note": "This is one small glass. Its step scatters from glass to glass by 0.6 to 1.2 V, depending on the layer, so only the mean of many is a prediction. A state's shares are as the DFT code divides it among the atoms, and another division would give other shares.", "zero_of_the_shifts": "The blank only adds HfO₂ to HfO₂, which should shift nothing, yet its vacuum step lies 0.41 ± 0.05 V from that of the stack with no layer, for an unknown cause. So the zero of these shifts is unsure by about that much, and those from the blank were mostly more negative than the measured ones.", "threshold_shift_of_all_cells_V": {"mean": -0.725, "standard_error": 0.071, "cells": 125, "mean_from_the_stack_with_no_layer": -0.318}, "r2SCAN": {"vacuum_step_hafnia_less_silica_eV": -1.421, "slab_gap_eV": 3.666, "highest_filled_state_shares": {"Si": 0.04, "O": 0.94, "Hf": 0.0, "W": 0.01, "La": 0.02}, "lowest_empty_state_shares": {"Si": 0.0, "O": 0.39, "Hf": 0.03, "W": 0.54, "La": 0.04}, "threshold_shift_V": -0.573, "largest_force_left_eV_per_angstrom": 0.102, "dopants": {"La": {"effective_coordination_number": 5.84, "oxygen_bond_angstrom": 2.467, "share_of_its_oxygens_on_Si": 0.23, "share_of_its_oxygens_on_Hf": 0.4}, "W": {"effective_coordination_number": 4.2, "oxygen_bond_angstrom": 1.821, "share_of_its_oxygens_on_Si": 0.04, "share_of_its_oxygens_on_Hf": 0.31}}, "Si_O_Si_bridges": 45, "oxygens_on_one_Si": 6, "O_O_bonds": 0}, "structure_from_the_learned_potentials": {"cell_angstrom": [10.5, 10.5, 32.0], "elements": "Si Si Si O O Si O Si O O O O O Si O Si O Si O O O Si O O Si O O O O O Si Si Si O Si Si O Si O O O O Si O Si O O O O O Si Si O O O Si Si O O O Si O O Si O O O O O O O O O O Hf O Hf Hf Hf O O Hf O O O O O O Hf Hf O Hf Hf O O Hf Hf O O Hf Hf Hf O O O Hf O Hf O Hf Hf O O O O O Hf O O Hf O O O O O O O O O O Hf O O O O O Hf O O Hf O O O Hf O O W La W W O O W O O O O La O O O O O W La O O O O O O La O O La O La O O O O W O", "tags": "011111111000010101011101111100100011001111100111110000000001000010010111211122221121122112212122121221212111221211121122111121211211222121222221111111111111111111111111111111111111111", "positions_angstrom": [[6.223, 4.49, 6.554], [5.929, 4.233, 9.665], [8.38, 2.752, 10.449], [3.105, 1.932, 12.325], [7.088, 5.502, 12.972], [1.276, 5.715, 10.712], [1.128, 4.817, 9.389], [10.201, 7.347, 12.24], [10.271, 6.011, 11.333], [4.187, 0.811, 5.904], [7.568, 8.087, 6.005], [6.368, 3.982, 8.082], [7.666, 4.291, 5.806], [4.708, 8.525, 13.714], [9.73, 7.758, 7.487], [4.561, 2.734, 12.074], [4.166, 2.169, 8.098], [7.195, 0.896, 12.247], [9.373, 4.705, 7.741], [8.33, 2.008, 11.877], [2.463, 9.54, 10.994], [4.06, 9.608, 11.045], [4.89, 8.663, 6.359], [10.029, 4.239, 16.629], [7.273, 7.007, 12.579], [7.079, 7.4, 11.006], [8.788, 7.641, 12.991], [7.075, 10.438, 10.905], [3.679, 10.112, 8.197], [10.27, 10.38, 7.214], [7.486, 0.173, 9.322], [9.988, 9.17, 8.228], [6.169, 7.696, 6.814], [6.127, 0.39, 8.379], [5.914, 7.322, 9.878], [2.28, 6.34, 13.383], [9.416, 6.224, 5.457], [9.2, 7.764, 5.952], [9.813, 3.366, 10.133], [2.176, 5.377, 12.041], [4.525, 9.672, 12.578], [0.013, 8.606, 11.257], [1.362, 8.605, 10.33], [8.571, 9.499, 8.905], [10.389, 3.931, 8.753], [4.715, 8.317, 10.334], [8.172, 1.64, 9.276], [7.329, 3.964, 10.418], [1.936, 7.109, 10.222], [7.591, 0.187, 13.63], [9.216, 4.729, 6.11], [3.746, 9.859, 6.577], [6.428, 7.874, 8.438], [5.076, 3.48, 5.949], [2.205, 9.547, 6.037], [0.645, 10.102, 5.881], [0.906, 2.618, 6.211], [0.977, 9.071, 8.848], [0.717, 1.18, 5.409], [4.871, 3.275, 10.519], [3.995, 2.358, 6.478], [5.842, 6.102, 6.516], [2.51, 2.918, 6.086], [4.596, 0.791, 8.86], [4.435, 0.571, 10.429], [0.59, 2.769, 7.831], [10.373, 3.712, 5.535], [5.419, 5.776, 9.775], [10.183, 8.895, 5.186], [6.166, 7.8, 13.515], [5.777, 1.684, 12.562], [3.628, 7.31, 13.393], [9.768, 4.644, 24.992], [6.276, 0.568, 21.195], [9.658, 7.322, 22.657], [8.852, 3.555, 22.136], [1.018, 0.509, 25.285], [6.267, 8.418, 26.382], [2.763, 3.171, 26.384], [6.267, 9.892, 24.993], [8.042, 8.61, 22.953], [9.907, 1.908, 22.73], [6.267, 1.919, 24.799], [2.944, 8.997, 21.203], [4.294, 0.758, 23.014], [4.515, 1.875, 26.757], [1.017, 1.88, 26.757], [4.632, 6.047, 22.789], [6.387, 7.239, 22.714], [9.767, 3.173, 26.384], [2.768, 9.894, 24.999], [4.739, 9.794, 21.647], [6.264, 3.17, 26.384], [4.403, 3.802, 16.301], [1.017, 7.128, 26.758], [9.77, 8.422, 26.386], [4.209, 4.939, 21.037], [2.768, 1.922, 24.799], [7.715, 2.78, 15.963], [4.517, 0.508, 25.284], [4.515, 5.756, 25.278], [8.021, 9.961, 21.403], [6.27, 7.168, 24.795], [0.954, 8.484, 22.711], [8.013, 1.875, 26.755], [1.32, 10.019, 17.296], [8.012, 6.082, 23.188], [2.755, 2.154, 22.627], [8.018, 7.125, 26.751], [1.016, 5.761, 25.281], [0.942, 9.843, 21.167], [1.013, 4.322, 26.811], [7.967, 7.559, 17.925], [1.088, 0.695, 23.131], [9.788, 5.942, 21.022], [4.516, 4.316, 26.805], [0.928, 4.794, 21.601], [0.899, 6.032, 23.215], [9.773, 1.924, 24.801], [2.768, 8.42, 26.384], [2.056, 6.423, 17.962], [4.952, 3.442, 19.834], [2.925, 3.255, 18.24], [8.142, 0.846, 23.098], [8.015, 4.317, 26.807], [4.384, 6.355, 19.437], [9.77, 9.894, 24.997], [7.875, 9.981, 19.264], [1.004, 3.26, 22.905], [6.266, 4.642, 24.992], [2.758, 7.519, 22.697], [7.736, 2.801, 19.936], [4.518, 7.123, 26.751], [2.766, 7.171, 24.797], [9.778, 7.174, 24.798], [1.047, 2.828, 14.131], [8.016, 5.756, 25.28], [6.808, 5.106, 21.016], [2.764, 4.644, 24.996], [8.017, 0.506, 25.284], [4.519, 9.565, 26.809], [8.016, 9.566, 26.81], [1.019, 9.57, 26.814], [1.553, 2.445, 19.471], [8.674, 5.033, 18.704], [4.617, 8.508, 23.13], [4.916, 3.19, 17.983], [9.686, 9.826, 14.622], [1.96, 1.38, 13.77], [3.66, 7.246, 17.98], [1.086, 0.34, 15.423], [0.818, 0.214, 13.001], [8.226, 4.247, 16.809], [0.922, 9.281, 19.238], [9.814, 0.658, 21.132], [0.943, 1.334, 18.008], [4.597, 3.901, 13.147], [1.887, 3.88, 16.133], [2.548, 3.682, 20.912], [2.993, 8.915, 17.536], [3.349, 1.44, 14.97], [2.474, 6.134, 21.237], [7.661, 5.556, 15.809], [7.069, 9.072, 17.968], [5.68, 0.851, 15.22], [4.703, 9.292, 15.088], [7.335, 9.931, 16.408], [4.492, 6.624, 16.589], [10.324, 8.857, 16.74], [5.376, 8.683, 18.336], [0.044, 3.608, 20.09], [6.391, 2.496, 22.413], [6.485, 4.106, 17.826], [2.21, 1.107, 20.84], [5.432, 5.328, 14.602], [0.9, 7.289, 13.368], [10.166, 7.366, 18.773], [6.292, 8.504, 21.142], [2.445, 5.493, 14.711], [9.611, 8.558, 20.945], [4.335, 3.447, 22.579], [8.353, 4.336, 20.409], [5.304, 1.516, 17.628]]}, "structure_after_r2SCAN": {"cell_angstrom": [10.5, 10.5, 32.0], "elements": "Si Si Si O O Si O Si O O O O O Si O Si O Si O O O Si O O Si O O O O O Si Si Si O Si Si O Si O O O O Si O Si O O O O O Si Si O O O Si Si O O O Si O O Si O O O O O O O O O O Hf O Hf Hf Hf O O Hf O O O O O O Hf Hf O Hf Hf O O Hf Hf O O Hf Hf Hf O O O Hf O Hf O Hf Hf O O O O O Hf O O Hf O O O O O O O O O O Hf O O O O O Hf O O Hf O O O Hf O O W La W W O O W O O O O La O O O O O W La O O O O O O La O O La O La O O O O W O", "tags": "011111111000010101011101111100100011001111100111110000000001000010010111211122221121122112212122121221212111221211121122111121211211222121222221111111111111111111111111111111111111111", "positions_angstrom": [[6.223, 4.49, 6.554], [5.96, 4.246, 9.66], [8.394, 2.756, 10.435], [3.106, 1.95, 12.153], [7.144, 5.478, 12.882], [1.352, 5.688, 10.681], [1.159, 4.792, 9.361], [10.29, 7.281, 12.247], [10.355, 5.952, 11.334], [4.187, 0.811, 5.904], [7.568, 8.087, 6.005], [6.368, 3.982, 8.082], [7.666, 4.291, 5.806], [4.798, 8.498, 13.698], [9.73, 7.758, 7.487], [4.559, 2.765, 12.026], [4.166, 2.169, 8.098], [7.167, 0.916, 12.208], [9.373, 4.705, 7.741], [8.313, 2.019, 11.864], [2.499, 9.498, 10.993], [4.096, 9.583, 11.038], [4.89, 8.663, 6.359], [10.378, 4.089, 16.503], [7.348, 6.993, 12.534], [7.145, 7.411, 10.974], [8.865, 7.587, 12.973], [7.075, 10.442, 10.887], [3.679, 10.112, 8.197], [10.27, 10.38, 7.214], [7.489, 0.18, 9.309], [9.988, 9.17, 8.228], [6.169, 7.696, 6.814], [6.127, 0.39, 8.379], [5.95, 7.317, 9.879], [2.392, 6.283, 13.364], [9.416, 6.224, 5.457], [9.2, 7.764, 5.952], [9.838, 3.348, 10.134], [2.297, 5.373, 11.981], [4.572, 9.646, 12.568], [0.065, 8.536, 11.253], [1.396, 8.574, 10.31], [8.571, 9.499, 8.905], [10.389, 3.931, 8.753], [4.744, 8.291, 10.339], [8.169, 1.65, 9.263], [7.366, 3.985, 10.396], [1.97, 7.084, 10.146], [7.528, 0.196, 13.591], [9.216, 4.729, 6.11], [3.746, 9.859, 6.577], [6.428, 7.874, 8.438], [5.076, 3.48, 5.949], [2.205, 9.547, 6.037], [0.645, 10.102, 5.881], [0.906, 2.618, 6.211], [0.977, 9.071, 8.848], [0.717, 1.18, 5.409], [4.902, 3.278, 10.48], [3.995, 2.358, 6.478], [5.842, 6.102, 6.516], [2.51, 2.918, 6.086], [4.596, 0.791, 8.86], [4.46, 0.544, 10.422], [0.59, 2.769, 7.831], [10.373, 3.712, 5.535], [5.447, 5.78, 9.787], [10.183, 8.895, 5.186], [6.26, 7.776, 13.496], [5.757, 1.704, 12.527], [3.721, 7.282, 13.397], [10.058, 4.817, 24.748], [6.58, 0.714, 20.928], [9.958, 7.479, 22.433], [9.112, 3.723, 21.928], [1.309, 0.682, 25.041], [6.558, 8.591, 26.138], [3.054, 3.344, 26.14], [6.558, 10.064, 24.749], [8.328, 8.775, 22.724], [10.186, 2.086, 22.485], [6.557, 2.092, 24.555], [3.224, 9.15, 20.928], [4.583, 0.918, 22.738], [4.806, 2.047, 26.513], [1.307, 2.052, 26.513], [4.934, 6.218, 22.584], [6.689, 7.401, 22.47], [10.057, 3.346, 26.14], [3.059, 10.067, 24.754], [5.027, 9.951, 21.359], [6.554, 3.343, 26.14], [4.791, 3.43, 16.035], [1.307, 7.3, 26.514], [10.06, 8.595, 26.142], [4.51, 5.109, 20.839], [3.058, 2.095, 24.555], [8.032, 2.676, 15.955], [4.807, 0.68, 25.04], [4.805, 5.929, 25.034], [8.319, 10.118, 21.176], [6.56, 7.341, 24.551], [1.264, 8.653, 22.493], [8.303, 2.048, 26.511], [1.535, 10.158, 17.057], [8.312, 6.252, 22.954], [3.053, 2.329, 22.397], [8.308, 7.298, 26.507], [1.306, 5.934, 25.037], [1.232, 10.03, 20.957], [1.303, 4.494, 26.567], [8.05, 7.608, 17.692], [1.37, 0.862, 22.88], [10.061, 6.084, 20.793], [4.806, 4.489, 26.561], [1.221, 4.955, 21.371], [1.156, 6.188, 22.977], [10.063, 2.097, 24.557], [3.058, 8.593, 26.14], [2.202, 6.76, 18.124], [5.292, 3.546, 19.723], [3.319, 3.545, 18.084], [8.431, 1.011, 22.856], [8.306, 4.49, 26.563], [4.664, 6.534, 19.303], [10.06, 10.067, 24.753], [8.187, 10.019, 19.036], [1.294, 3.425, 22.673], [6.556, 4.814, 24.748], [3.062, 7.704, 22.46], [8.02, 2.975, 19.717], [4.809, 7.296, 26.507], [3.056, 7.344, 24.553], [10.068, 7.346, 24.554], [1.04, 2.83, 13.828], [8.306, 5.929, 25.036], [7.102, 5.31, 20.785], [3.054, 4.817, 24.752], [8.307, 0.679, 25.04], [4.809, 9.737, 26.565], [8.306, 9.739, 26.566], [1.31, 9.743, 26.57], [1.902, 2.647, 19.243], [8.979, 5.156, 18.478], [4.915, 8.692, 22.858], [5.258, 3.222, 17.875], [9.604, 9.855, 14.554], [1.883, 1.348, 13.501], [3.851, 7.422, 17.885], [1.05, 0.406, 15.171], [0.686, 0.247, 12.761], [8.591, 4.196, 16.655], [1.137, 9.597, 18.999], [10.088, 0.83, 20.898], [1.533, 1.59, 17.632], [4.603, 3.924, 13.108], [2.219, 3.535, 15.867], [2.854, 3.843, 20.694], [3.181, 9.069, 17.263], [3.28, 1.441, 14.769], [2.774, 6.279, 21.066], [8.082, 5.43, 15.537], [7.221, 9.147, 17.816], [5.641, 0.922, 15.17], [4.819, 9.3, 15.055], [7.473, 9.982, 16.253], [4.506, 6.586, 16.505], [10.477, 8.976, 16.621], [5.498, 8.832, 18.211], [0.344, 3.717, 19.891], [6.655, 2.642, 22.143], [6.722, 4.25, 17.594], [2.498, 1.287, 20.596], [5.631, 5.249, 14.58], [1.002, 7.221, 13.352], [10.342, 7.594, 18.571], [6.596, 8.656, 20.894], [2.546, 5.407, 14.672], [9.932, 8.725, 20.751], [4.611, 3.627, 22.407], [8.642, 4.512, 20.196], [5.627, 1.514, 17.711]]}, "run_times": ["melt and quench of 2 cells with the learned potential PET-MAD, 64 runs (183 atoms): 2,870 to 6,989 s each on 4 vCPUs (AMD EPYC, Intel Xeon).", "r²SCAN relaxation, 127 runs (183 atoms): 169 to 1,057 s each on 16 vCPUs (AMD EPYC, Intel Xeon).", "HSE06 single point, 3 runs (183 atoms): 567 to 1,254 s each on 16 vCPUs (AMD EPYC, Intel Xeon)."]}